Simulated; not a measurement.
{"formula": "NaLiPb2Br6", "space_group": "R3", "property": "effective masses", "method": {"name": "r²SCAN+rVV10 without spin–orbit coupling or phonons, as the bare bands' conductivity masses, averaged over each edge's carriers at 300 K", "program": "The DFT code and BoltzTraP2 26.3.1", "known_error": "Without spin–orbit coupling, masses in compounds of Tl, Pb, Bi, Po or At can be far off, and in our tests on two lead chalcogenides were about four times the measured ones or more."}, "notes": ["A carrier's mass is the harmonic mean over directions.", "The distance to the next band is the least at one k-point, among the states within 0.1 eV of the edge.", "Spin–orbit coupling on its heavy atoms can change the masses markedly.", "Coordinates of k are in the reciprocal axes of the conventional cell.", "The remaining notes are on the crystal's structure and ground state.", "Without spin–orbit coupling, the gap in r²SCAN+rVV10 of a halide of Tl or Pb is typically about 10% too narrow.", "With spin–orbit coupling a gap in r²SCAN+rVV10 is usually too narrow, so it needn't be nearer the real one than the gap without."], "structure": {"cell": {"a": 7.374, "c": 19.492}, "sites": [["Na", "3a", 0, 0, 0], ["Li", "3a", 0, 0, 0.4992], ["Pb", "3a", 0, 0, 0.3018], ["Pb", "3a", 0, 0, 0.8038], ["Br", "9b", 0.0465, 0.3336, 0.5712], ["Br", "9b", 0.0549, 0.6986, 0.0748]], "relaxed_in": "r²SCAN+rVV10", "starting_structure": "a calculated one from the Alexandria database"}, "values": {"electron_mass_mₑ": 1.5, "electron_masses_by_direction_mₑ": {"in the ab plane": 1.4, "along c": 1.6}, "electron_density_of_states_mass_mₑ": 6.4, "effective_density_of_conduction_states_at_300_K_per_cm3": 4.1e+20, "conduction_bottom_at": "near k = (0.37, −0.26, 0.48)", "distance_to_the_next_conduction_band_eV": 0.06, "hole_mass_mₑ": 1.3, "hole_masses_by_direction_mₑ": {"in the ab plane": 1.2, "along c": 1.6}, "hole_density_of_states_mass_mₑ": 1.3, "effective_density_of_valence_states_at_300_K_per_cm3": 3.9e+19, "valence_top_at": "Γ", "distance_to_the_next_valence_band_eV": 0.25}, "ground_state": {"method": "r²SCAN+rVV10", "program": "dft", "energy_above_hull_meV_per_atom": 31, "magnetic_order": "none"}, "run_times": {"this_property": ["r²SCAN+rVV10 single point with band energies, 3 runs (10 atoms, 3×3×3 k-mesh): from 10 s (bands at 1 k-point) to 16 s (bands at 40 k-points) on 4 vCPUs (Intel Xeon), summing to 38 s.", "r²SCAN+rVV10 single point with band energies, 4 runs (10 atoms, 3×3×3 k-mesh): from 18 s (bands at 265 k-points) to 34 s (bands at 320 k-points) on 16 vCPUs (Intel Xeon), summing to 1.7 min.", "BoltzTraP2, band interpolation and Boltzmann transport (10 atoms, 5 bands, 560 irreducible k-points): 20 s on 4 vCPUs (Intel Xeon).", "Together these used 31 vCPU-minutes."]}}